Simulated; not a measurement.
{"defect": "In in place of Al", "place": "1.1 Å into the amorphous Al₂O₃ from interface 2, amorphous In₃GaZn₂O₈ over amorphous Al₂O₃", "stack": "amorphous Al₂O₃ on amorphous In₃GaZn₂O₈", "series": ["In on the Al site of amorphous Al₂O₃ in a stack of amorphous Al₂O₃ on amorphous In₃GaZn₂O₈, by its depth at interface 2, amorphous In₃GaZn₂O₈ over amorphous Al₂O₃"], "model": "The clean cell has 270 atoms and is 11.0 × 11.0 Å in the plane. It repeats 15 Å of amorphous In₃GaZn₂O₈ and 12 Å of amorphous Al₂O₃, with no vacuum. The periodic stack has 15 Å of amorphous In₃GaZn₂O₈ and 12 Å of amorphous Al₂O₃, with two abrupt interfaces and no hydrogen. Both glasses were melted and quenched together, with walls to keep their cations from mixing, on the learned potential NEP89, and then annealed on the learned potential PET-MAD, while a restraint kept the layers from polarising along the normal. This one was chosen from 8 that r²SCAN relaxed, by their energies, gaps, built-in fields and odd coordinations. It was quenched as InGaZnO₄, and In then replaced half of the Ga, evenly in depth and on the sites with more neighbours. r²SCAN aged it by keeping whichever of 882 local disturbances lowered it, and relaxed its atoms and its period at a fixed area. The glass rearranged on that replacement, with atoms moving by up to 2.1 Å, so a site may have other neighbours than in the InGaZnO₄ stack. It is one model of many possible local structures.", "method": "Plane-wave PAW DFT in our DFT code, with waves that fade out about a cutoff of 510 eV and end at 561, the one k-point (¼, ¼, ¼) and 0.01 eV of Gaussian smearing. The meta-GGA r²SCAN and the screened hybrid HSE06 each relaxed all the atoms, at a fixed lattice. The learned potential PET-MAD, which knows no charge, relaxed 42 starts near this site and proposed 12 forms. Rough neutral single points, and then the relaxed states' orbitals, suggested which charges could be stable with the Fermi level between about -0.5 and 3.9 eV on HSE06's scale below. No charge past ±4 was tried, nor past ±2 in a cell that differs from the clean one only by an O atom or an added H. r²SCAN relaxed the likeliest forms, and some that were built by rule, with the charge 0 or −1. In each charge that it held, it also relaxed any new form among the lowest two that another learned potential found from those forms and 32 or more distortions. That search had two rounds, whose starts and forms are counted together, repeats included. The second had more and other distortions, and handed up to twice as many forms to r²SCAN. HSE06 relaxed the lowest of them and further starts, with the charge 0 or −1. Each charge's lowest state was then solved again, in every functional, with a free spin and a search for lower electronic states. A charge counts only if it stays at the defect. Its periodic images are removed by this study's own solution of Komsa and Pasquarello's model, with a Gaussian charge and a fitted dipole between layers of calculated permittivity, lined up at the far atoms. As a check, HSE06 relaxed each state again in a cell of twice the area, without that search. A layer's band edges are calculated apart, in the same functional on a k-mesh, and lined up by the potential at its inner atoms. They are the bulk material's, and lack a thin layer's confinement, though a monolayer's are those of the lone sheet. A crystal's have r²SCAN's shift from spin–orbit coupling, which nothing else has, and a glass's lie in the tails of its bands. No energy has vibrations or temperature.", "known_errors": "Against 10 measured levels of dangling bonds at Si and SiC under SiO₂, HSE06 was 0.58 eV off on average (28% of the gap). That failed our check, as it did no better between like cases than predicting no change. On Si its +1/0 levels were on average 0.31 eV too low (28%), and its 0/−1 levels 0.13 eV too high (12%). On SiC those of a C adatom over a second-layer C, which may not be the measured centre, were 2.01 eV too high (62%). Against 46 measured levels of main-group defects in bulk crystals, placed in the middle of such stacks' channels, HSE06 gave a value for 43, and was 0.13 eV off on average (7% of the gap). That missed our marks, but beat predicting no change between like cases. Against 24 measured levels of transition metals placed likewise, HSE06 was 0.18 eV off on average (13% of the gap). That passed our check. Against 9 measured levels in insulators, which are less surely assigned, HSE06 gave a value for 7, and was 0.54 eV off on average (8% of the insulator's calculated gap), mostly too low. That missed our marks, but beat predicting no change between like cases. Against 36 measured valence offsets at insulators, HSE06 was 0.73 eV off on average (36% of their size), mostly too low. That missed our marks, but beat predicting no change between like cases. HSE06's isotropic hyperfine couplings were a median of 22% from 9 measured ones. That missed our marks, but beat predicting no change between like cases. A 4×4 k-mesh moved r²SCAN's formation energies of seven defects by up to 0.03 eV (about 1%) in a stack on Si that is 12 Å wide, and a Si vacancy's by 0.18 eV (about 5%) in one of 11 Å. The search for forms had one round unless the method says two, and it can miss a lower one, above all in a glass. After one round, a harder search put some charge over 0.1 eV lower in r²SCAN in 18 of 70 random defects, by 0.55 eV on average (19% of those formation energies) and up to 1.3. After two, a third round did so in 8 of 50 others, by 0.47 eV on average (23% of those formation energies) and up to 1.0. A state with fewer than two unpaired electrons had our DFT code's light search for lower electronic states, and its standard one lowered none of 180 such states. In 139 defects, VASP's r²SCAN levels on the same structures differed by 0.02 eV on average (0.8% of the first layer's HSE06 gap).", "notes": ["None of the other charges that were tried gave HSE06 a deep level in that range. This cell can't show a shallow level.", "The defect may have further levels in its own layer's wider gap, since a charge whose orbital lies in the bands of amorphous In₃GaZn₂O₈ can't be kept on it here."], "conventions": "Edges, levels and orbitals count from each functional's own valence edge of amorphous In₃GaZn₂O₈, where that layer comes nearest to the defect. A formation energy has the Fermi level there, and exchanges atoms with tetragonal In and fcc Al. A solid element has its r²SCAN structure, a dense k-mesh, and no spin unless it's Cr, Mn, Fe, Co or Ni. A hybrid's energy for a metal is a doubtful zero, as the program often warned there of an unstable state, and its search lowered Co and Ni by 0.1 to 0.3 eV an atom. Atoms keep their numbers in the clean stack. The near atoms' places count from the defect's centre, with z across the layers. Each is at its periodic image nearest that, so a bond may cross the cell's edge. An IAO charge is an atom's charge in our DFT code's intrinsic atomic orbitals.", "the_site_in_the_clean_stack_in_HSE06": {"atoms": [{"atom": "Al170", "bonds_angstrom": ["O 1.739", "O 1.764", "O 1.797", "O 1.832"], "bond_angles_degrees": [94.7, 97.5, 98.3, 106.5, 121.0, 141.1], "iao_charge": 1.31}]}, "band_edges_eV": {"HSE06": {"amorphous In₃GaZn₂O₈": {"valence": 0.0, "conduction": 2.26}, "amorphous Al₂O₃": {"valence": -0.46, "conduction": 4.98}}, "HISS": {"amorphous In₃GaZn₂O₈": {"valence": 0.0, "conduction": 3.19}, "amorphous Al₂O₃": {"valence": -0.55, "conduction": 5.95}}, "TASK": {"amorphous In₃GaZn₂O₈": {"valence": 0.0, "conduction": 2.07}, "amorphous Al₂O₃": {"valence": -0.58, "conduction": 5.53}}, "r²SCAN": {"amorphous In₃GaZn₂O₈": {"valence": 0.0, "conduction": 1.18}, "amorphous Al₂O₃": {"valence": -0.46, "conduction": 3.91}}}, "lowest held charges as the Fermi level rises through the gap of amorphous In₃GaZn₂O₈": {"HSE06": ["0"], "HISS": ["0"], "TASK": ["0"], "r²SCAN": ["0"]}, "charge_states": [{"charge": "0", "formation_energy_eV": {"HSE06": 3.77, "HISS": 3.84, "r²SCAN": 3.55}, "in_HSE06": {"net_spin_moment_mu_B": 0, "atoms": [{"atom": "In271", "bonds_angstrom": {"O69": 2.054, "O269": 2.059, "O97": 2.144, "O252": 2.192, "O222": 2.253, "O93": 2.386}, "iao_charge": 1.26}, {"atom": "Al165", "bonds_angstrom": {"O212": 1.756, "O244": 1.798, "O97": 1.809, "O251": 1.825}, "bond_angles_degrees": [84.7, 103.0, 105.7, 111.6, 121.9, 127.1], "iao_charge": 1.37, "iao_charge_in_the_clean_stack": 1.35}, {"atom": "O222", "bonds_angstrom": {"Al177": 1.722, "Al162": 1.787, "In271": 2.253}, "bond_angles_degrees": [95.8, 127.8, 129.8], "iao_charge": -0.9, "iao_charge_in_the_clean_stack": -0.91}], "new_bonds_angstrom": {"O69–In271": 2.05, "O93–In271": 2.39, "O97–In271": 2.14, "O222–In271": 2.25, "O252–In271": 2.19, "O269–In271": 2.06}, "broken_bonds_angstrom": {"Al165–O222": 2.77}, "largest_move_of_a_host_atom_angstrom": {"within 5 Å": 0.52, "beyond": 0.19}, "included_correction_for_periodic_images_eV": 0.0, "near_atoms_angstrom": {"In271": [0.0, 0.0, 0.0], "O69": [1.53, 0.9, 1.03], "O269": [0.78, -0.18, -1.9], "O97": [-1.77, -1.03, -0.64], "O252": [0.59, -1.93, 0.85], "O222": [-0.84, 1.7, -1.22], "O93": [-1.3, 0.68, 1.88], "Al162": [0.23, 1.46, -2.63], "In9": [-2.67, -0.88, 1.46], "In26": [0.43, 1.73, 2.63], "Al165": [-2.21, -0.45, -2.3], "In27": [2.77, -0.63, 1.75], "Zn51": [0.17, -1.91, 2.75], "Al177": [-1.59, 3.16, -0.7], "Al144": [1.51, -1.21, -3.05], "O198": [1.25, -0.4, 3.41], "O212": [-1.17, 0.38, -3.45], "O251": [-2.75, -2.18, -2.57], "O244": [-3.75, 0.46, -2.3]}}, "change of HSE06's formation energy in a cell of twice the area, eV": 0.02}], "to_add_to_HSE06's_formation_energies_eV": {"with Al from amorphous Al₂O₃ that is in equilibrium with the element O": -7.49}, "charges_tried_and_not_held": {"HSE06": {"−1": "an electron lay in the stack's own empty states, wholly or in part"}, "r²SCAN": {"−1": "an electron lay in the stack's own empty states, wholly or in part"}}, "agreement_of_the_functionals": {"formation_energies_of_one_sign": "1 of 1"}, "run_times": ["r²SCAN relaxation in our DFT code, 8 runs (270 atoms): 64 to 365 s each on 16 vCPUs (AMD EPYC, Intel Xeon, Intel Xeon 6975P-C).", "search of the defect's forms with the learned potential PET-MAD, 2 runs (270 atoms): 210 to 270 s each on 16 vCPUs (AMD EPYC).", "r²SCAN single point with a search for lower states in our DFT code, 2 runs (270 atoms): 129 to 139 s each on 16 vCPUs (AMD EPYC).", "r²SCAN rough single points on the proposed forms in our DFT code, 4 runs (270 atoms): 60 to 236 s each on 16 vCPUs (AMD EPYC, AMD EPYC 9755, Intel Xeon, Intel Xeon 6975P-C).", "relaxations with a learned potential, and not DFT, 2 runs (270 atoms): 7 to 13 s each on one shared H100.", "HSE06 relaxation in our DFT code, 2 runs (270 to 540 atoms): 25 to 32 s each on one H200.", "HSE06 single point with a search for lower states in our DFT code, 2 runs (270 atoms): 598 to 1,192 s each on 32 vCPUs (AMD EPYC, Intel Xeon).", "HSE06 relaxation in our DFT code (270 atoms): 352 s on 16 vCPUs (AMD EPYC).", "HSE06 relaxation in our DFT code (270 atoms): 795 s on 32 vCPUs (Intel Xeon).", "HISS single point with a search for lower states in our DFT code, 2 runs (270 atoms): 730 to 909 s each on 32 vCPUs (AMD EPYC, Intel Xeon).", "TASK single point with a search for lower states in our DFT code, 2 runs (270 atoms): 136 to 275 s each on 16 vCPUs (AMD EPYC, Intel Xeon 6975P-C).", "HSE06 relaxation in our DFT code (540 atoms): 41 s on one H100."]}